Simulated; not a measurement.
{"fragment": "Ti(C6H6)2", "formula": "TiC12H12", "covered_by": "H*, 24 in the cell, or 13.2 a nm²", "abbreviations": {"C6H6": "benzene, C6H6"}, "face": "C54-TiSi₂(111)", "about": "Part of a network of reactions for the thermal atomic layer deposition of TiSi2 on itself. The slab was cut from the crystal at rev-vdW-DF2's lattice (a = 4.805, b = 8.267, c = 8.541 Å), and is 6.9 Å thick, with its lowest 42% of atoms held and Si outermost. In rev-vdW-DF2 it had the lowest surface energy of 26 endings of 9 low-index faces that aren't polar, each in its smallest cell, at chemical potentials midway between those of the film's equilibria with its two neighbouring solids. In rev-vdW-DF2's tests of this slab with Cl, CO and an adatom, a finer k-mesh than the energies' moved an energy of adsorption by up to 0.01 eV (1.1%), a wider cell (where the site was the same) by 0.006 eV (0.5%), and more held layers by 0.04 eV (3.5%), where the percentages are of those energies' mean size. The film is taken to be this form of the crystal, though it may grow in another, or be amorphous.", "method": "Plane-wave PAW DFT in our DFT code. rev-vdW-DF2 made the structures and vibrations, from starts that learned potentials proposed, and r²SCAN+rVV10, optB88-vdW and RPBE are single points on those structures. optB88-vdW is close kin to rev-vdW-DF2, so their agreement shows little. RPBE has no dispersion, so it binds large fragments too weakly, to the slab and to each other. A star marks what is adsorbed. Energies are electronic, with no zero-point energy unless they say so. PET-MAD ran with D3 dispersion. The slab is Ti32Si64, with its lowest 40 atoms held, in a cell of 1.82 nm² by 27.5 Å, with a dipole correction. Its k-mesh is 2×2 shifted for structures and 2×2 shifted for energies, which are extrapolated from a Gaussian smearing of 0.2 eV. Each energy had a search for lower electronic states. rev-vdW-DF2's also tested for a magnet, and the other methods have spin only where it found one. In a bond or a structure the slab's atoms are marked (s) and the layer's (l), and z is from the slab's highest atom under the layer alone. Atoms count as bonded within 1.22 times the sum of their covalent radii plus 0.1 Å, and hollows of different stacking aren't told apart. Wavenumbers are with the slab held still, so by the reduced mass the stretch of a bond to one of its atoms is too low, by up to about half where that atom is much the lighter. The layer is held still too, so the stretch of a heavy atom's bond to one of its light atoms can be several times too low. The layer's copies are spectators, and whatever the equation names is added to them. Every structure has that same count, which stay whole on the slab but are arranged anew, and its energy is taken against the layer alone, as its own search arranged it, which needn't be the lowest way. What is added can squeeze the spectators into the rest of a small cell, which can cost more than on a wide face at this coverage. Only a metal atom that is added, bare or in a complex, may bond to spectators, and not if one of its ligands is their like. Any other bond to one counts as another species, and so as another step. Whether such a layer would form, or last at a process's temperature, isn't tested here.", "the_layer_alone_in_rev-vdW-DF2": {"copies_by_their_bonds": {"H to 1 Si and 1 Ti": 18, "H to 1 Si": 5, "H to 1 Si and 2 Ti": 1}, "it_rebuilds_the_face": "It moves atoms of the slab by up to about 1.4 Å."}, "known_errors": ["Against 9 binding energies of H, O and small molecules on Ru, Rh and Ir, derived from measurements, the mean absolute error was 0.33 eV (29% of the mean size) in rev-vdW-DF2, 0.49 (43%) in r²SCAN+rVV10, 0.33 (29%) in optB88-vdW and 0.29 (25%) in RPBE. In rev-vdW-DF2, all of them were too strong. RPBE's error is mostly that of NH₃ and two alkanes, which it binds too weakly or not at all. In rev-vdW-DF2, 7 differences between them of over 0.2 eV (0.61 on average) were 25% off, and 100% had the right sign. So rev-vdW-DF2 missed our pass mark (0.2 eV and 25%, with differences under 50% off and 85% right in sign). Trends between faces are barely tested. No measured case had a halogen, a precursor or a large ligand, or was on Mo or a compound.", "In all 26 whole reactions that were checked against tabulated enthalpies (of metal halides, carbonyls and RuO₄), all four methods put the way from the gaseous precursor to the film too far uphill, by a mean 1.6 to 1.9 eV a molecule (47% to 57% of the mean size). Their spread doesn't show this error, and how it's shared among the steps is unknown.", "That check is of clean faces. Among spectators only two values were checked, water's binding among O on Ru and CO's barrier to burning among O on Rh (with 0.44 of a layer, against the measured 0.5), and the mean absolute error was 0.18 eV (20% of the mean size) in rev-vdW-DF2, 0.33 (37%) in r²SCAN+rVV10, 0.18 (21%) in optB88-vdW and 0.27 (30%) in RPBE. These are too few for a pass.", "A lower arrangement may exist. A fragment that is no step's reactant has seldom had such a start.", "Of 161 random states and tops on covered faces, a search twice as long from another seed found one lower by over 0.1 eV for 29 (18%), by 1.12 eV at most, and only a higher one for 25. It found one for 1 of the 2 that had none.", "In 14 random cases with no spin in the narrower cells, VASP's r²SCAN+rVV10 gave the saddles' heights over their two ends within 0.008 eV of this program's on average (1.0% of their mean size), and 0.04 eV at worst."], "search": "The learned potential PET-MAD relaxed 112 starts, and then 96 changes to the lowest. The starts brought the free molecule down onto the layer or into a hole in it, or took its poses from the clean face, so a lower form may lie behind a barrier. Another learned potential relaxed the lowest again. DFT relaxed 7 of the proposed structures. The given state is from one that was taken from the path of a step.", "reaction": "Ti(C6H6)2(g) → Ti(C6H6)2*", "its_energy_eV": {"covered": {"rev-vdW-DF2": -0.77, "r²SCAN+rVV10": -0.79, "optB88-vdW": -0.94, "RPBE": 0.3, "range": "1.24 eV, 177% of their mean size (0.17 eV without RPBE)", "signs": "differ, but only by RPBE's"}, "clean": {"rev-vdW-DF2": -1.06, "r²SCAN+rVV10": -1.16, "optB88-vdW": -1.16, "RPBE": 0.24}}, "rise_from_the_clean_face_eV": {"rev-vdW-DF2": 0.28, "r²SCAN+rVV10": 0.37, "optB88-vdW": 0.22, "RPBE": 0.06, "range": "0.31 eV, 133% of their mean size (0.15 eV without RPBE)", "signs": "agree"}, "in_rev-vdW-DF2": {"bonded": "it lies clear of the slab", "bonded_on_the_clean_face": "Ti to 1 Si", "bonds_to_the_slab_Å": "none, and the nearest contact is 2.82 Å", "own_bonds_Å": {"Ti1–C2": 2.3, "Ti1–C4": 2.28, "C2–C4": 1.42, "Ti1–C6": 2.25, "C4–C6": 1.42, "Ti1–C8": 2.25, "C6–C8": 1.43, "Ti1–C10": 2.26, "C8–C10": 1.42, "Ti1–C12": 2.28, "C2–C12": 1.42, "C10–C12": 1.42, "Ti1–C14": 2.3, "Ti1–C16": 2.27, "C14–C16": 1.42, "Ti1–C18": 2.25, "C16–C18": 1.43, "Ti1–C20": 2.25, "C18–C20": 1.43, "Ti1–C22": 2.26, "C20–C22": 1.43, "Ti1–C24": 2.28, "C14–C24": 1.42, "C22–C24": 1.42}, "bader_charge_e": 0.24, "bader_charges_e": {"Ti1": 1.46, "C2": -0.15, "C4": -0.14, "C6": -0.14, "C8": -0.14, "C10": -0.14, "C12": -0.16, "C14": -0.16, "C16": -0.16, "C18": -0.14, "C20": -0.14, "C22": -0.14, "C24": -0.16}, "work_function_eV": {"the_layer_alone": 4.57, "with_it": 3.77}, "wavenumbers_cm-1": "26 33 40 47 60 67 71 73 103 242 289 294 333 359 385 390 401 420 428 585 587 593 598 606 611 694 705 756 758 763 767 802 809 833 839 875 881 947 949 980 980 986 989 1005 1015 1103 1105 1111 1114 1117 1120 1302 1304 1356 1360 1405 1406 1407 1409 1419 1421 1436 1444 3082 3096 3099 3101 3101 3106 3110 3111 3117 3118 3125 3127", "to_the_nearest_spectators_Å": ["H13–H(l) 2.21", "H3–H(l) 2.29", "H25–H(l) 2.43"], "structure_Å": "Ti1 0.00 0.00 3.57; C2 -1.67 1.29 2.66; H3 -1.95 1.39 1.61; C4 -2.26 0.28 3.46; H5 -2.99 -0.40 3.02; C6 -1.87 0.12 4.82; H7 -2.31 -0.66 5.43; C8 -0.89 1.00 5.38; H9 -0.59 0.88 6.42; C10 -0.29 2.01 4.57; H11 0.48 2.66 4.99; C12 -0.67 2.15 3.21; H13 -0.20 2.90 2.58; C14 1.38 -1.16 2.14; H15 1.45 -1.10 1.06; C16 0.46 -2.07 2.74; H17 -0.18 -2.69 2.12; C18 0.36 -2.14 4.16; H19 -0.34 -2.82 4.63; C20 1.19 -1.30 4.97; H21 1.11 -1.35 6.06; C22 2.08 -0.37 4.37; H23 2.68 0.30 4.99; C24 2.17 -0.30 2.95; H25 2.84 0.42 2.48; H(l) 0.72 4.44 1.29; H(l) -2.84 -0.15 0.16; H(l) 3.37 0.29 0.11"}, "notes": ["Ti(C6H6)2* is bound differently on the clean face (Ti to 1 Si), so the two faces' values are of unlike states."], "notes_on_the_results": {"doubts": ["Ti(C6H6)2*, with the layer, moves an atom of the slab by about 1.35 Å, so it doesn't simply lie on the face as that was cut."]}, "run_times": ["a search for a fragment's layers with the learned potential PET-MAD (139 atoms): 2,913 s on 16 vCPUs (AMD EPYC).", "anneals by molecular dynamics, and relaxations with a learned potential, and not DFT (120 atoms): 164 s on one shared H100.", "relaxations with a learned potential, and not DFT, 2 runs (120 to 145 atoms): 1 to 2 s each on one shared H100.", "rev-vdW-DF2 relaxation of a slab in our DFT code, 12 runs (120 to 145 atoms): 75 to 1,729 s each on 16 vCPUs (AMD EPYC, Intel Xeon).", "rev-vdW-DF2 single point on a slab in our DFT code, with a search for lower electronic states, 9 runs (120 to 145 atoms): 30 to 289 s each on 16 vCPUs (AMD EPYC, Intel Xeon).", "a search for a fragment's poses with the learned potential PET-MAD (121 atoms): 1,454 s on 16 vCPUs (AMD EPYC).", "a search for a fragment's poses among spectators with the learned potential PET-MAD (145 atoms): 2,500 s on 16 vCPUs (Intel Xeon).", "r²SCAN+rVV10 single point on a slab in our DFT code, with a search for lower electronic states, 5 runs (120 to 145 atoms): 116 to 413 s each on 16 vCPUs (AMD EPYC, Intel Xeon).", "optB88-vdW single point on a slab in our DFT code, with a search for lower electronic states, 5 runs (120 to 145 atoms): 56 to 78 s each on 16 vCPUs (Intel Xeon).", "RPBE single point on a slab in our DFT code, with a search for lower electronic states, 5 runs (120 to 145 atoms): 33 to 50 s each on 16 vCPUs (AMD EPYC, Intel Xeon).", "rev-vdW-DF2 force constants of an adsorbate by finite differences in our DFT code, 5 runs (145 atoms): 634 to 1,074 s each on 16 vCPUs (AMD EPYC, Intel Xeon).", "rev-vdW-DF2 relaxation with a molecule's height held in our DFT code, with the learned potential PET-MAD choosing the steps, 2 runs (145 atoms): 278 to 456 s each on 16 vCPUs (Intel Xeon)."]}